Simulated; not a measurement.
{"property": "core-level binding energies and their shifts (XPS)", "surface": "bare amorphous InGaZnO₄", "species": "Hhfac (hexafluoroacetylacetone (enol)), after a reaction on the surface. It is split into C5HF6O2 (bonded to the surface's In and Zn) and H (bonded to the surface's O). Within the adsorbate 1 O–H bond opened.", "structure_from": "r²SCAN+rVV10 in our DFT code relaxed it, after a search with a learned potential. That search was for the whole adsorbate and met this product on the way, so other products may lie lower, and the barrier to it wasn't calculated. In that functional it lies at -2.62 eV from the clean slab and the free adsorbate.", "slab": "The slab was cut from a glass that the learned potential PET-MAD-S 1.6 quenched from the melt, and that r²SCAN+rVV10 relaxed to zero stress. Its lower part is held, and carries three split water molecules. That potential placed the water, and annealed the slab, and r²SCAN+rVV10 then chose among several forms. Here its cell has 53 O, 12 Zn, 12 In, 12 Ga, 8 H, 5 C and 6 F in all, on 1.16 nm², which makes 0.86 of the added species per nm². This is one patch of 1.2 nm² of one glass, whose sites differ from each other and from other patches'.", "definition": "A binding energy is the energy that takes one electron out of that atom's core shell, with the other electrons relaxed and the nuclei held, as in the main line of an X-ray photoelectron spectrum (XPS). It counts from the clean face's vacuum level, with the substrate's own lines held where they are on the clean face, as spectra are aligned in practice. A measured spectrum counts from the sample's Fermi level, and so lies several eV lower, so it's the distances between the lines here, the substrate's included, that compare with one. A shift is this line less the other, so that a positive one is a higher binding energy. Its initial-state part is the change in the depth of the shell's Kohn–Sham level without a hole, and its final-state part is the rest, which is negative where the hole is better screened. Satellites, multiplets and vibrations are left out.", "method": "Plane-wave PAW DFT in VASP 6.6.1, in r²SCAN, HSE06 and PBEsol, all on that one structure, with a cutoff of 450 eV, real-space projectors, Gaussian smearing of 0.05 eV, the Γ point, and the Coulomb kernel cut off across the vacuum. The PAW files are O, Zn, In_d, Ga_d, H, C and F. Each energy is the difference of two self-consistent total energies, with and without the hole (ΔSCF). The hole is spherical and has no spin, and the rest of the core is frozen. The runs have no spin. The electron leaves the slab. Our own classical correction turns the thin slab, with a hole in every cell, into a thick solid with one hole. It treats the hole as a charge in a layered dielectric (after Komsa and Pasquarello, Phys. Rev. Lett. 110, 095505, 2013), whose permittivity is the slab's own answer to a field in r²SCAN. With a hole the bands' fillings are held, with few or no empty bands, so VASP's warnings of too few bands and of their order are expected. The energy is minimised until a step gains under 3 meV, or for at most 16 steps (twice, if those still gain over 30), in PBEsol from the ground state's orbitals, and then in each other functional from the last one's. That aims at the state which grows out of the ground state, though where the hole pulls an empty level down, electrons can drift into it. Charges are Bader's, from critic2, and count the hole's own. They're only a rough guide to a shift, since a hole makes its atom's basin swell, and the border between two atoms of one element moves easily. So a species' gain of Bader electrons overstates what the hole draws from the slab, most of all where its atom is bonded to the surface. A bond here is a distance within about 0.4 Å of the sum of two covalent radii.", "scale": "The calculation gives only differences, so each functional is made to match one measured line of each element, which no shift depends on: O 1s at 539.9 eV in H2O gas (as given by Ozaki et al., 2016); F 1s at 694.31 eV in HF gas (as given by Beach, 1985); C 1s at 290.84 eV in CH4 gas (as given by Wang and Chong, 2025); Zn 2p3/2 at 1021.8 eV from the Fermi level in zinc (as given by the X-Ray Data Booklet), with HSE06 made to match r²SCAN on ZnMe2 gas instead; In 3d5/2 at 443.9 eV from the Fermi level in indium (as given by the X-Ray Data Booklet), with HSE06 made to match r²SCAN on InMe3 gas instead; Ga 2p3/2 at 1116.4 eV from the Fermi level in gallium (as given by the X-Ray Data Booklet), with HSE06 made to match r²SCAN on GaMe3 gas instead. ", "known_errors": "Our lab check was on OH, water and small molecules on oxides, half of them on TiO₂. r²SCAN missed 14 measured shifts between two lines of one element in one sample by 0.30 eV on average, or 11% of their mean size (HSE06 by 0.31 eV and PBEsol by 0.29 eV), and by 1.1 at most, and had the right sign in 14 of the 14 of 0.2 eV or more. It missed 4 distances between lines of unlike elements by 0.34 eV on average, or 0.16% (HSE06 by 0.26 eV and PBEsol by 0.53 eV), and by 0.5 at most. That met our own marks. It had no case like this one, with such a species on this sort of substrate, so these values' errors may be larger. The scale of Zn, In and Ga is set in a metallic crystal, and carries over to other materials less well. On such scales r²SCAN's binding energies of gases were off from measurements by -0.1 to +0.1 eV for Sn, -1.2 to -0.3 eV for Ti, -1.1 to -0.3 eV for Cr, +0.3 to +0.4 eV for Fe and +0.2 to +0.9 eV for Co (at most 0.3%), and no other element was tested. A distance between such a line and another element's has that error too, and shifts between like compounds should be surer. On the molecules by which we chose the PAW files, r²SCAN's shifts differed on average from those of all-electron PySCF, whose whole core relaxes, by 0.03 eV for O (2%; 8 molecules; 0.05 eV in the final-state part alone), 0.03 eV for F (3%; 8 molecules; 0.01 eV in the final-state part alone), 0.05 eV for C (1%; 10 molecules; 0.03 eV in the final-state part alone), 0.14 eV for Zn (6%; 3 molecules; 0.29 eV in the final-state part alone), 0.04 eV for In (2%; 3 molecules; 0.08 eV in the final-state part alone) and 0.04 eV for Ga (2%; 4 molecules; 0.29 eV in the final-state part alone). In tests on a few insulators and semiconductors, a line moved by 0.03 eV on average and 0.16 at most with the holes twice as far apart, at the same coverage (21 holes, in PBEsol); by 0.03 eV on average and 0.10 at most with a thicker slab (9 holes, in PBEsol); by 0.01 eV on average and 0.08 at most with a finer k-mesh (15 holes, in PBEsol); by 0.03 eV on average and 0.13 at most with a cutoff of 600 eV and exact projectors (9 holes, in r²SCAN). Between our thin slabs of one compound, the distance of the substrate's own lines from each other varies by up to about 0.4 eV (0.7 in SrTiO₃). No shift of a surface species from a free molecule was checked against measurements, and such a one also has the error of the face's vacuum level. The lines are for this coverage, and include the field of the species in the other cells. In three PBEsol tests outside metals, a quarter of the coverage moved a line by 0.14 to 0.37 eV, or 14 to 27% of the species' change to the vacuum level. A line also depends on its structure: bonds 0.02 Å shorter moved one molecule's Hf 4f by 0.22 eV.", "substrate": {"about": "Its own lines are of a hole on one atom near the clean slab's middle, which is only 5 Å under its outermost atoms, moved by their initial-state shifts to the mean of that element's atoms there.", "binding_energy_eV": {"In 3d5/2": {"r²SCAN": 450.38, "HSE06": 450.5, "PBEsol": 450.19}, "Ga 2p3/2": {"r²SCAN": 1123.01, "HSE06": 1123.15, "PBEsol": 1122.76}, "Zn 2p3/2": {"r²SCAN": 1027.16, "HSE06": 1027.3, "PBEsol": 1027.0}, "O 1s": {"r²SCAN": 536.04, "HSE06": 536.05, "PBEsol": 536.09}}, "standard_deviation_of_those_atoms'_levels_in_r²SCAN_eV": {"In": 0.25, "Ga": 0.2, "Zn": 0.23, "O": 0.27}, "electronic_permittivity_in_the_slab's_middle_in_r²SCAN": 4.2, "change_of_the_vacuum_level_from_the_clean_face's_in_r²SCAN_eV": -0.44}, "lines": [{"line": "O 1s", "atom": "O1", "which_is": "O in C5HF6O2, bonded to C, and to In of the surface", "atoms_like_it_with_itself": 1, "bond_lengths_ang": {"C": [1.25], "surface In": [2.3]}, "height_over_the_clean_face's_outermost_heavy_atom_ang": 0.0, "binding_energy_eV": {"r²SCAN": 538.21, "HSE06": 538.26, "PBEsol": 538.1}, "shifts": [{"from": "the substrate's own line", "eV": {"r²SCAN": 2.17, "HSE06": 2.21, "PBEsol": 2.01}, "initial-state_part_in_r²SCAN_eV": 1.58, "final-state_part_in_r²SCAN_eV": 0.59}, {"from": "free Hhfac's O bonded to C", "eV": {"r²SCAN": -0.69, "HSE06": -0.65, "PBEsol": -0.85}, "initial-state_part_in_r²SCAN_eV": 0.79, "final-state_part_in_r²SCAN_eV": -1.48}], "in_r²SCAN": {"bader_charge_without_and_with_the_hole_e": [-1.21, -0.73], "species'_gain_of_bader_electrons_with_the_hole": 0.21, "correction_for_the_hole's_images_already_included_eV": 2.87}}, {"line": "F 1s", "atom": "F2", "which_is": "F in C5HF6O2, bonded to C", "atoms_like_it_with_itself": 6, "bond_lengths_ang": {"C": [1.35]}, "height_over_the_clean_face's_outermost_heavy_atom_ang": 1.8, "binding_energy_eV": {"r²SCAN": 693.76, "HSE06": 693.89, "PBEsol": 693.61}, "shifts": [{"from": "free Hhfac's F bonded to C (the mean of 6 such atoms, at 694.49 eV in r²SCAN, which lie from 694.41 to 694.63)", "eV": {"r²SCAN": -0.73, "HSE06": -0.64, "PBEsol": -0.84}, "initial-state_part_in_r²SCAN_eV": 0.38, "final-state_part_in_r²SCAN_eV": -1.11}], "in_r²SCAN": {"bader_charge_without_and_with_the_hole_e": [-0.65, 0.07], "species'_gain_of_bader_electrons_with_the_hole": 0.13, "range_of_the_like_atoms'_initial-state_shifts_from_this_one_eV": [-0.09, 0.29], "correction_for_the_hole's_images_already_included_eV": 3.15}}, {"line": "C 1s", "atom": "C3", "which_is": "C in C5HF6O2, bonded to O and 2 C", "atoms_like_it_with_itself": 2, "bond_lengths_ang": {"O": [1.24], "C": [1.42, 1.55]}, "height_over_the_clean_face's_outermost_heavy_atom_ang": 1.0, "doubt": "Its energy was slow to settle, probably as electrons drifted into a level that the hole pulls down. So every functional's value may include some or all of that transfer, and a measured line may be split, or lie higher. ", "binding_energy_eV": {"r²SCAN": 293.4, "HSE06": 293.89, "PBEsol": 293.18}, "shifts": [{"from": "free Hhfac's C bonded to O and 2 C (the mean of 2 such atoms, at 294.40 eV in r²SCAN, which lie from 294.33 to 294.47)", "eV": {"r²SCAN": -1.0, "HSE06": -0.72, "PBEsol": -1.13}, "initial-state_part_in_r²SCAN_eV": 0.75, "final-state_part_in_r²SCAN_eV": -1.75}], "in_r²SCAN": {"bader_charge_without_and_with_the_hole_e": [0.9, -0.19], "species'_gain_of_bader_electrons_with_the_hole": 0.38, "range_of_the_like_atoms'_initial-state_shifts_from_this_one_eV": [0.0, 0.05], "correction_for_the_hole's_images_already_included_eV": 2.86}}, {"line": "O 1s", "atom": "O4", "which_is": "O in C5HF6O2, bonded to C, and to Zn of the surface", "atoms_like_it_with_itself": 1, "bond_lengths_ang": {"C": [1.24], "surface Zn": [1.99]}, "height_over_the_clean_face's_outermost_heavy_atom_ang": 0.3, "binding_energy_eV": {"r²SCAN": 538.29, "HSE06": 538.35, "PBEsol": 538.18}, "shifts": [{"from": "the substrate's own line", "eV": {"r²SCAN": 2.25, "HSE06": 2.31, "PBEsol": 2.09}, "initial-state_part_in_r²SCAN_eV": 1.6, "final-state_part_in_r²SCAN_eV": 0.65}, {"from": "free Hhfac's O bonded to C", "eV": {"r²SCAN": -0.62, "HSE06": -0.56, "PBEsol": -0.77}, "initial-state_part_in_r²SCAN_eV": 0.82, "final-state_part_in_r²SCAN_eV": -1.44}], "in_r²SCAN": {"bader_charge_without_and_with_the_hole_e": [-1.18, -0.72], "species'_gain_of_bader_electrons_with_the_hole": 0.26, "correction_for_the_hole's_images_already_included_eV": 2.87}}, {"line": "C 1s", "atom": "C5", "which_is": "C in C5HF6O2, bonded to 3 F and C", "atoms_like_it_with_itself": 2, "bond_lengths_ang": {"F": [1.32, 1.35, 1.35], "C": [1.55]}, "height_over_the_clean_face's_outermost_heavy_atom_ang": 2.1, "doubt": "Its energy was slow to settle, probably as electrons drifted into a level that the hole pulls down. So every functional's value may include some or all of that transfer, and a measured line may be split, or lie higher. ", "binding_energy_eV": {"r²SCAN": 298.12, "HSE06": 298.5, "PBEsol": 297.8}, "shifts": [{"from": "free Hhfac's C bonded to 3 F and C (the mean of 2 such atoms, at 298.93 eV in r²SCAN, which lie from 298.76 to 299.11)", "eV": {"HSE06": -0.7, "PBEsol": -0.92}, "initial-state_part_in_r²SCAN_eV": 0.32, "final-state_part_in_r²SCAN_eV": -1.13}], "in_r²SCAN": {"bader_charge_without_and_with_the_hole_e": [1.87, 0.93], "species'_gain_of_bader_electrons_with_the_hole": 0.18, "range_of_the_like_atoms'_initial-state_shifts_from_this_one_eV": [0.0, 0.26], "correction_for_the_hole's_images_already_included_eV": 3.15}}, {"line": "C 1s", "atom": "C6", "which_is": "C in C5HF6O2, bonded to H and 2 C", "atoms_like_it_with_itself": 1, "bond_lengths_ang": {"H": [1.08], "C": [1.41, 1.42]}, "height_over_the_clean_face's_outermost_heavy_atom_ang": 0.9, "binding_energy_eV": {"r²SCAN": 290.98, "HSE06": 291.1, "PBEsol": 290.9}, "shifts": [{"from": "free Hhfac's C bonded to H and 2 C", "eV": {"HSE06": -0.73, "PBEsol": -0.91}, "initial-state_part_in_r²SCAN_eV": 0.59, "final-state_part_in_r²SCAN_eV": -1.4}], "in_r²SCAN": {"bader_charge_without_and_with_the_hole_e": [-0.04, -1.25], "species'_gain_of_bader_electrons_with_the_hole": 0.21, "correction_for_the_hole's_images_already_included_eV": 2.95}}, {"line": "Zn 2p3/2", "atom": "Zn7", "which_is": "surface Zn bonded to 3 O, and to O of the species", "atoms_like_it_with_itself": 1, "bond_lengths_ang": {"O": [1.92, 1.96, 2.03], "species O": [1.99]}, "height_over_the_clean_face's_outermost_heavy_atom_ang": -1.6, "binding_energy_eV": {"r²SCAN": 1027.53, "HSE06": 1027.7, "PBEsol": 1027.36}, "shifts": [{"from": "the substrate's own line", "eV": {"r²SCAN": 0.37, "HSE06": 0.4, "PBEsol": 0.36}, "initial-state_part_in_r²SCAN_eV": 0.2, "final-state_part_in_r²SCAN_eV": 0.17}], "in_r²SCAN": {"bader_charge_without_and_with_the_hole_e": [1.33, 1.93], "correction_for_the_hole's_images_already_included_eV": 2.64}}, {"line": "In 3d5/2", "atom": "In8", "which_is": "surface In bonded to 4 O, and to O of the species", "atoms_like_it_with_itself": 1, "bond_lengths_ang": {"O": [1.98, 2.03, 2.13, 2.41], "species O": [2.3]}, "height_over_the_clean_face's_outermost_heavy_atom_ang": -1.2, "binding_energy_eV": {"r²SCAN": 450.94, "HSE06": 451.08, "PBEsol": 450.74}, "shifts": [{"from": "the substrate's own line", "eV": {"r²SCAN": 0.56, "HSE06": 0.58, "PBEsol": 0.54}, "initial-state_part_in_r²SCAN_eV": 0.4, "final-state_part_in_r²SCAN_eV": 0.16}], "in_r²SCAN": {"bader_charge_without_and_with_the_hole_e": [1.9, 2.34], "correction_for_the_hole's_images_already_included_eV": 2.66}}, {"line": "O 1s", "atom": "O9", "which_is": "surface O bonded to H, Ga and In", "atoms_like_it_with_itself": 1, "bond_lengths_ang": {"H": [0.97], "Ga": [1.88], "In": [2.13]}, "height_over_the_clean_face's_outermost_heavy_atom_ang": -0.1, "binding_energy_eV": {"r²SCAN": 538.63, "HSE06": 538.71, "PBEsol": 538.53}, "shifts": [{"from": "the substrate's own line", "eV": {"r²SCAN": 2.59, "HSE06": 2.66, "PBEsol": 2.45}, "initial-state_part_in_r²SCAN_eV": 1.48, "final-state_part_in_r²SCAN_eV": 1.11}], "in_r²SCAN": {"bader_charge_without_and_with_the_hole_e": [-1.25, -0.78], "correction_for_the_hole's_images_already_included_eV": 2.75}}], "agreement_of_the_functionals": {"shifts_whose_sign_they_agree_on": 11, "shifts_whose_sign_they_disagree_on": 0, "their_mean_span": "0.19 eV, or 17% of the shifts' mean size"}, "clean_face's_top_atoms'_binding_energies_in_r²SCAN_eV": ["Zn bonded to 3 O, 3.0 Å deep: 1027.48", "Zn bonded to 3 O, 1.9 Å deep: 1028.13", "O bonded to Ga and In, 0.0 Å deep: 535.19", "In bonded to 4 O, 1.1 Å deep: 450.23", "O bonded to 2 Ga and Zn, 3.1 Å deep: 536.43", "O bonded to Zn and 2 Ga, 0.9 Å deep: 537.14", "O bonded to Ga, Zn and In, 2.0 Å deep: 536.06", "O bonded to Ga, Zn and In, 2.1 Å deep: 536.50", "O bonded to 3 Ga, 2.8 Å deep: 535.98", "O bonded to 3 Ga, 1.5 Å deep: 537.15", "O bonded to 2 Ga, 0.4 Å deep: 535.70"], "structure": {"about": "In Å, with z along the outward normal. The atoms with lines are numbered, and the rest of the species and the slab's nearest atoms follow.", "cell_ang": [[10.829, 0.0, 0.0], [0.318, 10.751, 0.0], [0.0, 0.0, 25.0]], "atoms": ["O1 0.00 0.00 0.00", "F2 -2.48 -4.14 1.81", "C3 -1.91 -1.99 0.98", "O4 -2.64 -1.24 0.31", "C5 -2.61 -2.83 2.08", "C6 -0.50 -2.14 0.91", "Zn7 -2.66 -0.74 -1.62", "In8 0.94 1.73 -1.19", "O9 -0.56 2.82 -0.12", "C 0.35 -1.09 0.50", "C 1.86 -1.23 0.80", "F 2.25 -2.47 1.08", "F 2.15 -0.44 1.85", "F 2.58 -0.77 -0.24", "F -2.01 -2.61 3.27", "F -3.89 -2.53 2.19", "H -0.05 -2.92 1.51", "H -1.28 2.21 0.08", "Ga -1.04 4.06 -1.45", "O -2.30 1.11 -1.95", "O -4.51 -1.05 -2.22", "O 2.79 2.38 -0.94", "O 0.47 0.45 -2.70", "O -1.44 -2.12 -2.47", "O 0.24 3.54 -2.62", "Zn -0.13 7.20 -1.32", "O 1.59 7.78 -1.70", "Zn 0.52 -1.42 -2.54", "O -4.61 -3.82 -0.40", "O -1.28 5.81 -0.94", "O -2.93 3.98 -1.59", "Ga 3.68 2.31 -2.49", "Ga -4.97 -2.78 -1.87", "Ga -1.99 -2.51 -4.23", "In -1.21 1.07 -3.86", "O -1.87 -0.72 -4.84", "Ga -3.47 -4.90 -1.30", "Ga -3.56 2.41 -2.37", "O 3.35 0.72 -3.46", "O -3.70 -3.90 -2.85", "In 5.39 0.19 -3.70"]}, "run_times": ["the ground state of a slab in VASP, in PBEsol and then r²SCAN and then HSE06, with its answer to a field (108 atoms): 1,619 s on 16 vCPUs (AMD EPYC).", "a core hole of a slab in VASP, in PBEsol and then r²SCAN and then HSE06, 9 runs (108 atoms): 996 to 1,624 s each on 16 vCPUs (AMD EPYC, Intel Xeon)."]}